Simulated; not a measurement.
{"formula": "SrIn3", "space_group": "Pmmn", "property": "relaxed structure and formation energy", "method": {"name": "r²SCAN", "program": "dft", "known_error": "On alloys and other crystals with few anions or none in our tests, it missed measured formation enthalpies by 0.05 eV per atom and volumes by 1.5% on average. Its competing phases and elements may have used any of our builds. Put on one zero, their energies agreed within 0.13 meV per atom in nine of ten, but about one magnetic run in fifty ended in another state."}, "notes": ["A learned potential took the relaxation's first steps, and DFT finished it. No distortion of lower symmetry was looked for, except any that an order of spins or orbitals brings, so the crystal may be unstable against one.", "The hull is built from a list of measured and predicted phases of these elements, in the same method. Most of those were relaxed by a learned potential and then loosely by DFT, which in a few left the potential's cell as it was.", "The states at the Fermi level are averaged over about 0.1 eV.", "A label such as In1 counts that element's sites, in the structure's order.", "The formation energy is relative to fcc Sr (ferromagnetic in r²SCAN, unlike the real metal; the moments lower that metal by about 8 meV per Sr atom) and tetragonal In."], "values": {"formation_energy_eV_per_atom": -0.436, "energy_above_hull_meV_per_atom": 52, "cohesive_energy_eV_per_atom": 2.68, "band_gap_eV": 0.0, "states_at_fermi_level_per_eV_per_atom": 0.37, "unenhanced_sommerfeld_coefficient_mJ_per_K2_per_mol_of_atoms": 0.87, "density_g_per_cm3": 6.13, "volume_Å3_per_atom": 29.26, "magnetic_order": "none", "dimensions_of_bonding": 3, "is_polar": false, "nearest_neighbours_Å": {"In–In": 3.1, "Sr–In": 3.47}, "neighbours": {"Sr": "10 In at 3.47 to 3.73 Å", "In1": "6 In (4 at 3.11 and 2 at 3.17 Å) and 4 Sr (2 at 3.47 and 2 at 3.54 Å)", "In2": "7 In (6 at 3.10 to 3.17 and 1 at 3.57 Å) and 3 Sr (2 at 3.49 and 1 at 3.73 Å)"}, "lowest_mixture_of_other_formulas": [{"formula": "SrIn4", "space_group": "I4/mmm", "share_of_atoms": 0.625, "formation_energy_eV_per_atom": -0.407, "structure_is_from": "the Materials Project"}, {"formula": "SrIn2", "space_group": "P6_3/mmc", "share_of_atoms": 0.375, "formation_energy_eV_per_atom": -0.621, "structure_is_from": "the Materials Project"}], "energy_above_that_mixture_meV_per_atom": 52}, "structure": {"origin_choice": 2, "cell": {"a": 4.841, "b": 6.672, "c": 7.248}, "sites": [["Sr", "2a", 0.25, 0.25, 0.0891], ["In", "2b", 0.25, 0.75, 0.2546], ["In", "4e", 0.25, 0.5177, 0.6368]], "relaxed_in": "r²SCAN", "before_relaxation": {"source": "a calculated one from the Alexandria database", "space_group": "Pmmn", "origin_choice": 2, "cell": {"a": 4.975, "b": 6.758, "c": 7.09}, "sites": [["Sr", "2a", 0.25, 0.25, 0.0984], ["In", "2b", 0.25, 0.75, 0.2456], ["In", "4e", 0.25, 0.5125, 0.6383]]}}, "notes_on_the_results": {"notes": ["Another structure of this formula, one from Alexandria in space group Cmcm, lies 13 meV per atom below the crystal. That structure has a formation energy of −0.449 eV per atom and 28.9 Å³ per atom, and is listed with 8 atoms in its primitive cell. On its own mesh of k-points, that structure's gap is zero in r²SCAN.", "Another structure of this formula, one from the Materials Project in space group P6_3/mmc, lies 7 meV per atom above the crystal.", "No moments survive from a start with parallel spins."]}, "run_times": {"relaxation_and_ground_state": ["The learned potential PET-MAD, first guess at the structure, which DFT may not use (8 atoms): 18 s on 4 vCPUs (AMD EPYC).", "r²SCAN single point, 4 runs (8 atoms): from 16 s (144 k-points, light settings) to 33 s (400 k-points) on 4 vCPUs (Intel Xeon), summing to 1.7 min.", "r²SCAN relaxation, 2 runs (8 atoms, 5 steps): 6 s (160 k-points) and 13 s (400 k-points) on 16 vCPUs.", "r²SCAN single point with band energies (8 atoms, 200 k-points, bands at 192 k-points): 8 s on 16 vCPUs (Intel Xeon).", "Together these used 15 vCPU-minutes."]}}